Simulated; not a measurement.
{"formula": "C6H13O3P", "space_group": "P2_1/m", "property": "relaxed structure and formation energy", "method": {"name": "r²SCAN+rVV10", "program": "dft", "known_error": "On molecular and organic crystals with hydrogen in our tests, none with a Hubbard U, it put 14 formation energies 0.1 eV per atom below their measured enthalpies, and made volumes 5% too small, on average. Its competing phases and elements may have used any of our builds. Put on one zero, their energies agreed within 0.13 meV per atom in nine of ten, but about one magnetic run in fifty ended in another state."}, "notes": ["The hull is built from a list of measured and predicted phases of these elements, in the same method. Most of those were relaxed by a learned potential and then loosely by DFT, which in a few left the potential's cell as it was.", "The formation energy leaves out zero-point energy, which matters with so much hydrogen.", "The cohesive energy is relative to free atoms, and not to free molecules.", "The groups are judged by their atoms' distances, and leave out bonds to metals.", "A label such as C1 counts that element's sites, in the structure's order.", "The formation energy is relative to graphite, H₂ molecules, black P (measured enthalpies usually start from red P or else from white P, which lies higher) and O₂ molecules.", "Our list of phases has no other structure of this formula, so none was compared.", "In a crystal of molecules, the gap in r²SCAN+rVV10 was typically 35 to 45% narrower than by G₀W₀ in our tests."], "caution": "Some of these results are doubtful; see the notes after them.", "values": {"formation_energy_eV_per_atom": -0.554, "energy_above_hull_meV_per_atom": 32, "cohesive_energy_eV_per_atom": 4.41, "band_gap_eV": 6.3, "gap_is_direct": false, "least_direct_gap_eV": 6.49, "density_g_per_cm3": 1.45, "volume_Å3_per_atom": 8.17, "magnetic_order": "none", "covalent_groups_of_non_metals_per_formula_unit": {"C6H13O3P": 1}, "dimensions_of_bonding": 0, "is_polar": false, "nearest_neighbours_Å": {"H–O": 1.01, "C–H": 1.09, "P–O": 1.52}, "neighbours": {"C1": "1 H at 1.10 Å, 2 C at 1.54 Å (C–C–C 111°) and 1 P at 1.79 Å", "C2, C3 and C4": "2 H at 1.09 to 1.10 Å (106 to 107° apart) and 2 C at 1.53 to 1.54 Å (C–C–C 110 to 112°)", "H1, H2, H3, H4, H5, H6 and H8": "1 C at 1.09 to 1.10 Å", "H7": "1 O at 1.01 Å, facing 1 O at 1.55 Å (O–H···O 179°)", "P": "3 O (1 at 1.52 and 2 at 1.56 Å) and 1 C at 1.79 Å", "O1": "1 P at 1.52 Å", "O2": "1 H at 1.01 Å and 1 P at 1.56 Å"}, "lowest_mixture_of_other_formulas": [{"formula": "CH4", "space_group": "I-43m", "share_of_atoms": 0.435, "formation_energy_eV_per_atom": -0.258, "structure_is_from": "the Materials Project"}, {"formula": "CH5PO3", "space_group": "P2_1/c", "share_of_atoms": 0.435, "formation_energy_eV_per_atom": -1.091, "structure_is_from": "the Materials Project"}, {"formula": "C", "share_of_atoms": 0.13}], "energy_above_that_mixture_meV_per_atom": 32}, "measured": ["Measured at 203 K: a = 6.819 Å, b = 6.729 Å, c = 9.090 Å and β = 104.72° (Merz and Knüfer, Acta Crystallographica C, 2002; COD 2012583). The relaxed volume is 6.9% smaller. In the measured cell, the relaxed fractional coordinates put every atom but H within 0.16 Å of its measured place, and every H within 0.26 Å. A measured place of H is often rough, above all where it was found with X-rays, which hardly see H and put it too near the atom that it is bonded to.", "Measured: volume 8.77 Å³/atom (203 K, diffraction)."], "structure": {"cell": {"a": 6.382, "b": 6.78, "c": 8.949, "beta": 104.03}, "sites": [["C", "2e", 0.2182, 0.25, 0.165], ["C", "2e", 0.2643, 0.25, 0.5008], ["C", "4f", 0.1979, 0.0647, 0.4041], ["C", "4f", 0.2884, 0.0632, 0.2611], ["H", "2e", 0.0415, 0.25, 0.1242], ["H", "2e", 0.1929, 0.25, 0.6002], ["H", "2e", 0.4401, 0.25, 0.5469], ["H", "4f", 0.0215, 0.0567, 0.3673], ["H", "4f", 0.2335, 0.5686, 0.1922], ["H", "4f", 0.2508, 0.5678, 0.4729], ["H", "4f", 0.3045, 0.5574, 0.9201], ["H", "4f", 0.4654, 0.0574, 0.2953], ["P", "2e", 0.3188, 0.25, -0.005], ["O", "2e", 0.564, 0.25, 0.0366], ["O", "4f", 0.2218, 0.0702, 0.8931]], "relaxed_in": "r²SCAN+rVV10", "before_relaxation": {"source": "a measured one from the Crystallography Open Database", "space_group": "P2_1/m", "cell": {"a": 6.819, "b": 6.729, "c": 9.09, "beta": 104.72}, "sites": [["C", "2e", 0.2175, 0.25, 0.1641], ["C", "2e", 0.2569, 0.25, 0.4955], ["C", "4f", 0.1949, 0.0631, 0.4002], ["C", "4f", 0.2798, 0.0615, 0.2602], ["H", "2e", 0.0679, 0.25, 0.1272], ["H", "2e", 0.1925, 0.25, 0.5803], ["H", "2e", 0.4042, 0.25, 0.538], ["H", "4f", 0.0467, 0.0555, 0.3678], ["H", "4f", 0.2294, 0.5558, 0.1983], ["H", "4f", 0.2443, 0.5541, 0.4626], ["H", "4f", 0.3, 0.527, 0.916], ["H", "4f", 0.428, 0.0531, 0.2924], ["P", "2e", 0.3202, 0.25, 0.0008], ["O", "2e", 0.5489, 0.25, 0.0474], ["O", "4f", 0.231, 0.0687, 0.8996]]}}, "notes_on_the_results": {"notes": ["DFT reaches this structure both by itself and after a learned potential has taken the relaxation's first steps. No distortion of lower symmetry was looked for, except any that an order of spins or orbitals brings, so the crystal may be unstable against one.", "Its volume ends 7% smaller and its cell's a ends 6% shorter than in the measured structure from which it began. The calculation leaves out thermal and zero-point expansion.", "The strongest bonds, judged by their lengths, form separate C₆H₁₃PO₃ groups, and the shortest contact between those is H–O at 1.55 Å. Between atoms other than H it is O–O at 2.56 Å.", "The relaxed crystal is itself among the listed phases, and the Materials Project or the COD lists a sample in its space group.", "No moments survive from a start with parallel spins.", "The band gap is indirect, from a point near k = (0.16, 0, −0.5) to Γ. The least direct gap lies at Γ. Here k is in the reciprocal axes of the conventional cell."]}, "run_times": {"relaxation_and_ground_state": ["The learned potential PET-MAD, first guess at the structure, which DFT may not use (46 atoms): 27 s on 4 vCPUs (AMD EPYC).", "r²SCAN+rVV10 single point, 2 runs (46 atoms, 24 k-points, spin-polarised): 6 to 9 s each on 16 vCPUs (AMD EPYC).", "r²SCAN+rVV10 relaxation, 5 runs (46 atoms): from 7 s (18 k-points, 2 steps) to 21 s (18 k-points, 14 steps) on 16 vCPUs (AMD EPYC), summing to 67 s.", "r²SCAN+rVV10 single point with band energies, 3 runs (46 atoms, 24 k-points): from 8 s (bands at 27 k-points) to 11 s (bands at 85 k-points) on 16 vCPUs (AMD EPYC), summing to 28 s.", "Together these used 31 vCPU-minutes."]}}